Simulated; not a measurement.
{"formula": "Pb4V2O4(Se2O5)(SeO3)4", "space_group": "Fdd2", "property": "the gap in a hybrid that is tuned to an exact condition in this crystal", "method": {"name": "an optimally tuned hybrid, starting from the crystal as relaxed in HSE06", "program": "Our DFT code; Quantum ESPRESSO 7.5 and the patched development version 8.0dev_s227 for the tuning; Wannier90 4.0.3", "run_in": "an optimally tuned hybrid with spin–orbit coupling", "in_general": "It is a PBE-based variant of Wing et al.'s hybrid (arXiv:2012.03278). Exact exchange has a share 1/ε∞ at long range. At short range it is tuned until removing an electron from a valence Wannier function costs its level's depth. Elements beyond Ni bring spin–orbit coupling. On 16 simple solids' measured cells, ours missed measured gaps by 0.13 eV on average, 0.4 at worst, allowing for omitted zero-point motion. Quantum ESPRESSO gives the energies, Wannier90 the function, pydefect the images' term and our DFT code the bands. Our own scripts find the share and the function's level and spread, and take spin–orbit coupling and off-mesh edges from a simpler hybrid.", "caveats": ["With r²SCAN's permittivity in place of a hybrid's, this version's gaps lay 0.1 eV under the published method's on average in 16 solids, and 0.3 eV under at most."]}, "notes": ["None of the solids behind this hybrid's stated error has an element beyond Ba, so its error here may be larger."], "structure": {"cell": {"a": 12.468, "b": 25.67, "c": 13.298}, "sites": [["Pb", "16b", 0.1061, 0.2058, 0], ["Pb", "16b", 0.1151, 0.1299, 0.7078], ["V", "16b", 0.1141, 0.1333, 0.2572], ["Se", "16b", 0.097, 0.0623, 0.9529], ["Se", "16b", 0.1026, 0.4451, 0.7273], ["Se", "16b", 0.1199, 0.0247, 0.5111], ["O", "8a", 0, 0, 0.4507], ["O", "16b", 0.0102, 0.4259, 0.5297], ["O", "16b", 0.0238, 0.4009, 0.7895], ["O", "16b", 0.0527, 0.2009, 0.5639], ["O", "16b", 0.0448, 0.061, 0.8367], ["O", "16b", 0.0676, 0.0534, 0.6125], ["O", "16b", 0.0691, 0.1659, 0.1622], ["O", "16b", 0.0759, 0.2206, 0.8064], ["O", "16b", 0.0808, 0.1553, 0.3941], ["O", "16b", 0.0722, 0.3315, 0.4694], ["O", "16b", 0.087, 0.3707, 0.2012]], "relaxed_in": "HSE06", "starting_structure": "a measured one from the Crystallography Open Database"}, "values": {"band_gap_by_the_optimally_tuned_hybrid_in_eV": 4.54, "excess_of_the_least_direct_gap_over_the_band_gap_by_the_optimally_tuned_hybrid_in_eV": 0, "tuned_share_of_exact_exchange_at_short_range_in_%": 25.7, "spread_of_the_Wannier_function_that_it's_tuned_on_in_Å²": 1.08}, "notes_on_the_results": {"notes": ["The crystal as relaxed in HSE06 was calculated, with no atom moved, in a hybrid based on PBE whose share of exact exchange changes smoothly with the distance between electrons, from one value to another, and is half-way at 1.3 Å. That distance, set by a range parameter of 0.2 per bohr, is held fixed. Quantum ESPRESSO and Wannier90 tuned the share, and our DFT code gave the bands.", "At long range the share is 25.6%, the inverse of the electronic permittivity, which by perturbation theory in r²SCAN is 3.91, the mean of the principal values 3.73, 3.96 and 4.04.", "The share at short range was tuned on a Wannier function of the topmost isolated valence bands (67 per formula unit). Of the functions nearest to O, which make up 86% of the levels near the valence top, it had the highest mean level in a first trial. Its centre is at O, and its spread is 1.08 Å².", "In exact theory, taking an electron out of the highest filled level costs just that level's depth. A solid's bands are too spread out to show whether a hybrid obeys this, so it is asked of the function. In a cell of 66 atoms, with 0.49 eV added for the hole's periodic images, taking the electron out cost 0.03 eV more than the depth at a share of 25%, and 0.19 eV less than the depth at a share of 30%. A straight line through those gives the tuned share, 25.7%. An error of a tenth in the images' term would move that by 1.1 points.", "Band gap in the tuned hybrid, with spin–orbit coupling: 4.54 eV, direct, at Γ. Without the coupling the band gap is 4.59 eV.", "With no exact exchange and no spin–orbit coupling, r²SCAN gives this structure a gap of 2.71 eV."]}, "run_times": {"this_calculation": ["Our DFT code, r²SCAN DFPT permittivity and Born charges with their ground state (66 atoms, 16 k-points, further k-points of its own for the field's response): 85 s on 16 vCPUs (AMD EPYC).", "pydefect, image-charge correction: 2 s on 4 vCPUs (AMD EPYC).", "Our DFT code, PBE-based global hybrid single point (66 atoms, 9 k-points): 6.5 min on 32 vCPUs (AMD EPYC).", "Our DFT code, range-separated hybrid single point (66 atoms, 9 k-points): 4.9 min on 32 vCPUs (AMD EPYC).", "Our DFT code, r²SCAN+SOC single point with band energies (66 atoms, 9 k-points, with a search for the band edges over many further k-points): 89 s on 16 vCPUs (AMD EPYC).", "Our DFT code, PBE-based global hybrid+SOC single point with band energies (66 atoms, 9 k-points, bands at 1 k-point): 6.3 h on 8 vCPUs (AMD EPYC)."]}}